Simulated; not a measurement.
{"material": "W(110) on BeO(10−10) (wurtzite structure)", "family": "metal films on oxides and halides", "design": {"metal": "W(110)", "substrate": "BeO(10-10)"}, "interface": "W(110) on BeO(10−10) (wurtzite structure)", "metal_structure": "bcc", "model": "A clean film on a clean face, at 0 K. It is strained to a common cell with at least six of its atoms to a layer, and never to a smaller one or a multiple of that, even where the two lattices match, so it usually meets the face at many different sites. The work of adhesion is the work to part them, or twice the metal's surface energy if that is less. The contact angle follows from it by the Young–Dupré equation.", "method": "r²SCAN+rVV10 with PAW at 450 eV, in the DFT code. The learned potential PET-MAD searched for the face's reconstruction and the film's placing, and DFT relaxed the lowest that it found, with the ceramic's lower half held and the film's outer layers rigid. There is no dipole correction. Each material's crystal and surface energy, and an insulator's band edges, were calculated once beforehand, and aren't among this design's timed runs.", "check_against_measurements": {"summary": "The work of adhesion was compared with published wetting, mostly read at second hand (Harding 1970, Ogino 1973, Li 1992, Gladkikh 2015, and others). Nearly all is of liquid drops, whose works were divided by 0.78, the median ratio of the liquids' measured tensions to the calculated surface energies. On 46 pairs, changes were 0.73 J/m² off, against 0.84 for predicting none, but changes of substrate alone were no better than predicting none, and Fe, Co and Ni on silica came out about 1 J/m² too low. So the least change is supported only for a change of metal. A single contact angle, fitted to all pairs, does better, at 0.60. Pairs that reacted in the laboratory were left out, though some are allowed here, such as Ti on MgO. The angle was not scored, and the height and the barrier are unchecked. Three pairs that were found later, on Y₂O₃ and BaTiO₃, were missed by 0.4 to 0.6 J/m², and leave those figures nearly as they are. Only 16 of the listed crystals were compared, so the rest are unchecked, as are films of Sb, Bi and compounds.", "properties": {"work of adhesion": {"bar": "missed, with an error in a change of 0.73 J/m² where at most 0.45 was allowed, and 73% of signs right where 80% were needed", "least_change_taken_as_resolved": "0.8 J/m²"}}, "failed": {"a work of adhesion's change between two substrates": "an error in a change of 0.68 J/m², against a bar of 0.45 and 0.60 for predicting no change"}}, "work_of_adhesion_J_per_m2": 1.14, "work_to_part_J_per_m2": 1.14, "work_to_part_before_sides_relax_J_per_m2": 1.9, "work_to_part_by_PET_MAD_J_per_m2": 0.77, "given_back_as_sides_relax_J_per_m2": {"film": 0.14, "ceramic": 0.62}, "contact_angle_degrees": 135, "metal_surface_energy_J_per_m2": 3.91, "ceramic_surface_energy_mean_of_both_faces_J_per_m2": 1.71, "first_layer_above_highest_ceramic_atom_angstrom": 2.26, "first_layer_to_nearest_ceramic_atom": {"W–Be": {"least_angstrom": 2.64, "mean_angstrom": 2.72, "film_atoms": 10, "film_atoms_near_the_least": 10, "near_means_within_angstrom": 0.35}, "W–O": {"least_angstrom": 2.23, "mean_angstrom": 2.69, "film_atoms": 10, "film_atoms_near_the_least": 5, "near_means_within_angstrom": 0.35}}, "in_the_top_angstrom_of_a_cell_of_the_bare_face": "2 O and 2 Be", "area_angstrom2": 70.3, "film_principal_strains": [0.0199, -0.0242], "angle_as_laid_between_film_shortest_in_plane_bond_and_face_shortest_repeat_degrees": 53.5, "k_mesh": [6, 2, 1], "electron_barrier_with_HSE06_edges_eV": 5.24, "ceramic_HSE06_gap_on_its_mesh_eV": 9.63, "barrier_range_over_the_middle_atoms_eV": 0.78, "barrier_definition": "The bulk's HSE06 conduction edge, lined up on the electrostatic potential at the slab's middle atoms, less the slab's r²SCAN+rVV10 Fermi level. The range is the span of those atoms' line-ups. That span is between single sites of a thin, relaxed slab, and isn't the mean's error. In 173 test designs the innermost atoms alone moved the mean by at most about 0.25 eV.", "bulk_HSE06_and_r2SCAN_edges_seconds_on_16_CPUs": 11, "structure_relaxed_by_PET_MAD": {"cell_angstrom": [[0.0, 4.362, 0.0], [-16.12, 0.0, 0.0], [0.0, 0.0, 27.706]], "elements": ["Be", "Be", "Be", "Be", "Be", "Be", "O", "O", "O", "O", "O", "O", "Be", "Be", "Be", "Be", "Be", "Be", "O", "O", "O", "O", "O", "O", "Be", "Be", "Be", "Be", "Be", "Be", "O", "O", "O", "O", "O", "O", "Be", "Be", "Be", "Be", "Be", "Be", "O", "O", "O", "O", "O", "O", "Be", "Be", "Be", "Be", "Be", "Be", "O", "O", "O", "O", "O", "O", "Be", "Be", "Be", "Be", "Be", "Be", "O", "O", "O", "O", "O", "O", "Be", "Be", "Be", "Be", "Be", "Be", "O", "O", "O", "O", "O", "O", "Be", "Be", "Be", "Be", "Be", "Be", "O", "O", "O", "O", "O", "O", "W", "W", "W", "W", "W", "W", "W", "W", "W", "W", "W", "W", "W", "W", "W", "W", "W", "W", "W", "W", "W", "W", "W", "W", "W", "W", "W", "W", "W", "W", "W", "W", "W", "W", "W", "W", "W", "W", "W", "W"], "positions_angstrom": [[-10.747, 3.52, 5.75], [-8.06, 3.52, 5.75], [-5.374, 3.52, 5.75], [-2.687, 3.52, 5.75], [-0.0, 3.52, 5.75], [-13.434, 3.52, 5.75], [-10.748, 2.053, 5.5], [-8.061, 2.053, 5.5], [-5.374, 2.053, 5.5], [-2.688, 2.053, 5.5], [-0.001, 2.053, 5.5], [-13.434, 2.053, 5.5], [-12.091, 1.495, 6.079], [-9.404, 1.495, 6.079], [-6.717, 1.495, 6.079], [-4.031, 1.495, 6.079], [-1.344, 1.495, 6.079], [-14.778, 1.495, 6.079], [-12.091, 4.211, 6.15], [-9.404, 4.211, 6.15], [-6.718, 4.211, 6.15], [-4.031, 4.211, 6.15], [-1.344, 4.211, 6.15], [-14.778, 4.211, 6.15], [-12.09, 0.046, 7.84], [-9.404, 0.046, 7.84], [-6.717, 0.046, 7.84], [-4.03, 0.046, 7.84], [-1.344, 0.046, 7.84], [-14.777, 0.046, 7.84], [-12.09, 1.653, 7.819], [-9.404, 1.653, 7.819], [-6.717, 1.653, 7.819], [-4.03, 1.653, 7.819], [-1.344, 1.653, 7.819], [-14.777, 1.653, 7.819], [-10.747, 2.186, 8.544], [-8.06, 2.186, 8.544], [-5.373, 2.186, 8.544], [-2.687, 2.186, 8.544], [-0.0, 2.186, 8.544], [-13.434, 2.186, 8.544], [-10.747, 3.834, 8.544], [-8.06, 3.834, 8.544], [-5.373, 3.834, 8.544], [-2.687, 3.834, 8.544], [-0.0, 3.834, 8.544], [-13.434, 3.834, 8.544], [-10.756, 0.018, 10.137], [-8.061, 0.023, 10.15], [-5.365, 0.018, 10.138], [-2.683, 0.005, 10.103], [-0.001, -0.004, 10.089], [-13.438, 0.006, 10.102], [-10.744, 1.655, 10.169], [-8.06, 1.662, 10.19], [-5.376, 1.655, 10.169], [-2.697, 1.636, 10.121], [-0.0, 1.624, 10.096], [-13.423, 1.636, 10.121], [-12.105, 2.204, 10.844], [-9.412, 2.221, 10.886], [-6.708, 2.22, 10.887], [-4.015, 2.203, 10.845], [-1.338, 2.172, 10.78], [-14.783, 2.174, 10.779], [-12.106, 3.836, 10.879], [-9.412, 3.852, 10.912], [-6.708, 3.851, 10.912], [-4.014, 3.835, 10.88], [-1.343, 3.805, 10.807], [-14.777, 3.806, 10.806], [-12.181, 3.684, 12.532], [-9.447, 3.74, 12.578], [-6.675, 3.74, 12.578], [-3.94, 3.683, 12.532], [-1.297, 3.604, 12.426], [-14.824, 3.605, 12.425], [-12.162, 2.05, 12.539], [-9.443, 2.101, 12.627], [-6.678, 2.101, 12.628], [-3.958, 2.049, 12.539], [-1.312, 1.977, 12.416], [-14.807, 1.978, 12.414], [-10.833, 1.504, 13.218], [-8.061, 1.539, 13.258], [-5.288, 1.503, 13.217], [-2.602, 1.404, 13.102], [0.001, 1.315, 13.027], [-13.518, 1.403, 13.097], [-10.859, 4.283, 13.243], [-8.061, 4.312, 13.246], [-5.262, 4.283, 13.243], [-2.55, 4.2, 13.2], [-0.0, 4.136, 13.1], [-13.57, 4.201, 13.2], [-1.797, 4.525, 15.368], [-3.352, 6.616, 15.614], [-4.978, 4.421, 15.435], [-6.506, 6.571, 15.632], [-8.06, 4.392, 15.443], [-9.613, 6.571, 15.632], [-11.141, 4.42, 15.438], [-12.765, 6.612, 15.614], [-14.324, 4.526, 15.373], [0.001, 6.67, 15.639], [-0.002, 4.472, 17.708], [-1.607, 6.648, 17.698], [-3.213, 4.454, 17.7], [-4.844, 6.623, 17.742], [-6.451, 4.43, 17.742], [-8.063, 6.612, 17.759], [-9.674, 4.429, 17.743], [-11.28, 6.622, 17.742], [-12.91, 4.452, 17.701], [-14.517, 6.648, 17.699], [-1.614, 4.448, 19.97], [-3.226, 6.63, 19.97], [-4.838, 4.448, 19.97], [-6.45, 6.63, 19.97], [-8.062, 4.448, 19.97], [-9.674, 6.63, 19.97], [-11.286, 4.448, 19.97], [-12.898, 6.63, 19.97], [-14.51, 4.448, 19.97], [-0.002, 6.63, 19.97], [-0.002, 4.448, 22.206], [-1.614, 6.629, 22.206], [-3.226, 4.448, 22.206], [-4.838, 6.629, 22.206], [-6.45, 4.448, 22.206], [-8.062, 6.629, 22.206], [-9.674, 4.448, 22.206], [-11.286, 6.629, 22.206], [-12.898, 4.448, 22.206], [-14.51, 6.629, 22.206]]}, "structure_relaxed_by_DFT": {"cell_angstrom": [[0.0, 4.362, 0.0], [-16.12, 0.0, 0.0], [0.0, 0.0, 27.706]], "elements": ["Be", "Be", "Be", "Be", "Be", "Be", "O", "O", "O", "O", "O", "O", "Be", "Be", "Be", "Be", "Be", "Be", "O", "O", "O", "O", "O", "O", "Be", "Be", "Be", "Be", "Be", "Be", "O", "O", "O", "O", "O", "O", "Be", "Be", "Be", "Be", "Be", "Be", "O", "O", "O", "O", "O", "O", "Be", "Be", "Be", "Be", "Be", "Be", "O", "O", "O", "O", "O", "O", "Be", "Be", "Be", "Be", "Be", "Be", "O", "O", "O", "O", "O", "O", "Be", "Be", "Be", "Be", "Be", "Be", "O", "O", "O", "O", "O", "O", "Be", "Be", "Be", "Be", "Be", "Be", "O", "O", "O", "O", "O", "O", "W", "W", "W", "W", "W", "W", "W", "W", "W", "W", "W", "W", "W", "W", "W", "W", "W", "W", "W", "W", "W", "W", "W", "W", "W", "W", "W", "W", "W", "W", "W", "W", "W", "W", "W", "W", "W", "W", "W", "W"], "positions_angstrom": [[-10.747, 3.52, 5.75], [-8.06, 3.52, 5.75], [-5.374, 3.52, 5.75], [-2.687, 3.52, 5.75], [-0.0, 3.52, 5.75], [-13.434, 3.52, 5.75], [-10.748, 2.053, 5.5], [-8.061, 2.053, 5.5], [-5.374, 2.053, 5.5], [-2.688, 2.053, 5.5], [-0.001, 2.053, 5.5], [-13.434, 2.053, 5.5], [-12.091, 1.495, 6.079], [-9.404, 1.495, 6.079], [-6.717, 1.495, 6.079], [-4.031, 1.495, 6.079], [-1.344, 1.495, 6.079], [-14.778, 1.495, 6.079], [-12.091, 4.211, 6.15], [-9.404, 4.211, 6.15], [-6.718, 4.211, 6.15], [-4.031, 4.211, 6.15], [-1.344, 4.211, 6.15], [-14.778, 4.211, 6.15], [-12.09, 0.046, 7.84], [-9.404, 0.046, 7.84], [-6.717, 0.046, 7.84], [-4.03, 0.046, 7.84], [-1.344, 0.046, 7.84], [-14.777, 0.046, 7.84], [-12.09, 1.653, 7.819], [-9.404, 1.653, 7.819], [-6.717, 1.653, 7.819], [-4.03, 1.653, 7.819], [-1.344, 1.653, 7.819], [-14.777, 1.653, 7.819], [-10.747, 2.186, 8.544], [-8.06, 2.186, 8.544], [-5.373, 2.186, 8.544], [-2.687, 2.186, 8.544], [-0.0, 2.186, 8.544], [-13.434, 2.186, 8.544], [-10.747, 3.834, 8.544], [-8.06, 3.834, 8.544], [-5.373, 3.834, 8.544], [-2.687, 3.834, 8.544], [-0.0, 3.834, 8.544], [-13.434, 3.834, 8.544], [-10.754, 0.019, 10.151], [-8.061, 0.027, 10.164], [-5.368, 0.019, 10.15], [-2.684, -0.002, 10.12], [-0.0, -0.016, 10.109], [-13.438, -0.002, 10.121], [-10.744, 1.659, 10.152], [-8.061, 1.668, 10.17], [-5.378, 1.658, 10.151], [-2.697, 1.632, 10.109], [-0.001, 1.616, 10.087], [-13.425, 1.633, 10.109], [-12.105, 2.191, 10.851], [-9.412, 2.217, 10.889], [-6.71, 2.217, 10.889], [-4.017, 2.19, 10.85], [-1.338, 2.15, 10.794], [-14.783, 2.15, 10.794], [-12.102, 3.835, 10.87], [-9.411, 3.86, 10.904], [-6.71, 3.86, 10.904], [-4.02, 3.835, 10.869], [-1.343, 3.793, 10.81], [-14.778, 3.793, 10.811], [-12.172, 3.675, 12.539], [-9.443, 3.739, 12.589], [-6.678, 3.739, 12.589], [-3.951, 3.674, 12.538], [-1.307, 3.572, 12.451], [-14.817, 3.572, 12.453], [-12.155, 2.031, 12.509], [-9.437, 2.09, 12.589], [-6.685, 2.09, 12.588], [-3.968, 2.03, 12.506], [-1.313, 1.94, 12.407], [-14.81, 1.94, 12.408], [-10.82, 1.491, 13.216], [-8.06, 1.531, 13.259], [-5.302, 1.49, 13.215], [-2.615, 1.381, 13.118], [-0.002, 1.282, 13.059], [-13.508, 1.382, 13.12], [-10.85, 4.27, 13.231], [-8.06, 4.303, 13.242], [-5.271, 4.269, 13.23], [-2.568, 4.176, 13.18], [-0.002, 4.089, 13.116], [-13.555, 4.177, 13.182], [-1.746, 4.534, 15.413], [-3.32, 6.662, 15.588], [-4.942, 4.476, 15.458], [-6.494, 6.629, 15.61], [-8.058, 4.452, 15.467], [-9.623, 6.629, 15.61], [-11.174, 4.475, 15.459], [-12.795, 6.662, 15.589], [-14.369, 4.534, 15.418], [0.005, 6.716, 15.578], [0.003, 4.532, 17.701], [-1.604, 6.698, 17.693], [-3.22, 4.514, 17.713], [-4.836, 6.681, 17.735], [-6.448, 4.495, 17.746], [-8.057, 6.671, 17.747], [-9.666, 4.495, 17.746], [-11.278, 6.681, 17.735], [-12.895, 4.515, 17.714], [-14.511, 6.698, 17.695], [-1.609, 4.5, 19.968], [-3.221, 6.681, 19.968], [-4.833, 4.5, 19.968], [-6.445, 6.681, 19.968], [-8.057, 4.5, 19.968], [-9.669, 6.681, 19.968], [-11.281, 4.5, 19.968], [-12.893, 6.681, 19.968], [-14.505, 4.5, 19.968], [0.003, 6.681, 19.968], [0.003, 4.5, 22.203], [-1.609, 6.681, 22.203], [-3.221, 4.5, 22.203], [-4.833, 6.681, 22.203], [-6.445, 4.5, 22.203], [-8.057, 6.681, 22.203], [-9.669, 4.5, 22.203], [-11.281, 6.681, 22.203], [-12.893, 4.5, 22.203], [-14.505, 6.681, 22.203]]}, "run_times": ["search of a film's placings with PET-MAD (136 atoms): 102 s on 16 vCPUs (AMD EPYC).", "r²SCAN+rVV10 relaxation of a slab, 5 runs (40 to 136 atoms): 48 to 307 s each on 16 vCPUs (AMD EPYC).", "r²SCAN+rVV10 levels of a slab (136 atoms): 161 s on 16 vCPUs (AMD EPYC)."]}